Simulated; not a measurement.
{"formula": "FeAgZn6", "space_group": "P4/mmm", "property": "altermagnetism and spin splitting", "method": {"name": "r²SCAN", "program": "dft", "known_error": "Its classing of a given order agreed with a second analysis for all 137 antiferromagnets in our tests, so it is as sure as the calculated order and structure."}, "notes": ["The remaining notes are on the crystal's structure and ground state.", "r²SCAN puts the magnetic metals Cr, Fe and Co too low in energy beside many of their compounds, so one that has been made can seem unstable, most of all where that element is among its competing phases.", "r²SCAN can give a metal moments that are too large, or that the real one lacks, and can choose the wrong order."], "values": {"is_altermagnet": false, "largest_spin_moment_within_a_sphere_μB": 2.6}, "structure": {"cell": {"a": 3.826, "c": 7.634}, "sites": [["Fe", "1a", 0, 0, 0], ["Ag", "1b", 0, 0, 0.5], ["Zn", "1c", 0.5, 0.5, 0], ["Zn", "1d", 0.5, 0.5, 0.5], ["Zn", "4i", 0, 0.5, 0.238]], "relaxed_in": "r²SCAN", "starting_structure": "a calculated one from the Alexandria database"}, "ground_state": {"method": "r²SCAN", "program": "dft", "energy_above_hull_meV_per_atom": 36, "magnetic_order": "antiferromagnetic"}, "notes_on_the_results": {"notes": ["In the calculated order, spins are parallel out to 5.41 Å, and opposed in all of the Fe–Fe pairs at 7.63 Å and in none at 7.65 Å. The real crystal's pattern can be another.", "It isn't an altermagnet, since a translation takes one spin's atoms to the other's, which makes the two spins' bands the same at every k-point. None of the orders that were searched is one."]}}